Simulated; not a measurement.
{"formula": "Na3Sm2TbTe6", "space_group": "C2/m", "property": "effective masses", "method": {"name": "r²SCAN+rVV10 without spin–orbit coupling or phonons, as the bare bands' conductivity masses, averaged over each edge's carriers at 300 K", "program": "Our DFT code and BoltzTraP2 26.3.1", "known_error": "We have no test with 4f electrons in the core, and in our tests against HSE06 with spin–orbit coupling, r²SCAN's mean masses were 8% off for the electrons of 12 semiconductors and 13% off for the holes of nine, which were mostly too light."}, "notes": ["A carrier's mass is the harmonic mean over directions.", "The distance to the next band is the least at one k-point, among the states within 0.1 eV of the edge.", "Spin–orbit coupling on its heavy atoms can change the masses markedly.", "Real 4f levels, which are left out, can lie within the gap, and then take the place of a band edge.", "Spin–orbit coupling splits a degenerate valence top, and can make the holes' density-of-states mass lighter.", "Coordinates of k are in the reciprocal axes of the conventional cell.", "The remaining notes are on the crystal's structure and ground state.", "Sm and Tb are calculated as trivalent, with their 4f electrons held in the core, so those moments and levels are left out. Their PAW files are pslibrary's, regenerated with an added f projector that was set by agreement with VASP.", "Sm's empty 4f level may really lie below the conduction band, and narrow the gap.", "The gap in r²SCAN+rVV10 is typically 20 to 30% too narrow, by our tests.", "With spin–orbit coupling a gap in r²SCAN+rVV10 is usually too narrow, so it needn't be nearer the real one than the gap without.", "The ground state's values with spin–orbit coupling are our DFT code's without it, plus the changes that VASP finds in r²SCAN, since our DFT code can't add it with our PAW files that hold 4f electrons in the core."], "caution": "The crystal's structure or ground state is in some doubt; see the notes after the results.", "values": {"electron_mass_mₑ": 0.44, "electron_masses_by_direction_mₑ": {"along b": 0.39, "along a": 0.39, "normal to the ab plane": 0.59}, "electron_density_of_states_mass_mₑ": 1.2, "effective_density_of_conduction_states_at_300_K_per_cm3": 3.3e+19, "conduction_bottom_at": "zone-boundary point k = (0, 1, 0)", "distance_to_the_next_conduction_band_eV": 0.3, "hole_mass_mₑ": 0.54, "hole_masses_by_direction_mₑ": {"along a": 0.4, "along b": 0.4, "normal to the ab plane": 2.1}, "hole_density_of_states_mass_mₑ": 1.1, "effective_density_of_valence_states_at_300_K_per_cm3": 2.8e+19, "valence_top_at": "Γ", "distance_to_the_next_valence_band_eV": 0.0}, "structure": {"cell": {"a": 7.696, "b": 13.33, "c": 7.862, "beta": 109.04}, "sites": [["Na", "2a", 0, 0, 0], ["Na", "4g", 0, 0.3322, 0], ["Sm", "4h", 0, 0.1665, 0.5], ["Tb", "2d", 0, 0.5, 0.5], ["Te", "4i", 0.25, 0, 0.7389], ["Te", "8j", 0.2444, 0.3351, 0.7388]], "relaxed_in": "r²SCAN+rVV10", "starting_structure": "a calculated one from the Alexandria database"}, "ground_state": {"method": "r²SCAN+rVV10", "program": "our DFT code", "energy_above_hull_meV_per_atom": 0, "magnetic_order_without_4f_moments": "none"}, "notes_on_the_results": {"notes": ["Two bands meet at the valence top, to within 5 meV.", "The remaining notes are on the crystal's structure and ground state.", "The ground state's band edges weren't searched for again with spin–orbit coupling, so its gap with that may be too wide."]}, "run_times": {"this_property": ["Our DFT code, r²SCAN+rVV10 single point with band energies, 6 runs (12 atoms, 3×3×3 k-mesh): from 17 s (bands at 53 k-points) to 50 s (bands at 320 k-points) on 16 vCPUs (Intel Xeon), summing to 2.8 min.", "BoltzTraP2, band interpolation and Boltzmann transport (12 atoms, 6 bands, 765 irreducible k-points): 26 s on 4 vCPUs (Intel Xeon).", "Together these used 46 vCPU-minutes."]}}